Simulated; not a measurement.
{"formula": "Ca2ScGaSe5", "space_group": "Cmc2_1", "property": "refractive index and optical absorption", "method": {"name": "r²SCAN by independent particles, moved to HSE06's gap, without excitons, local fields, phonons or spin–orbit coupling", "program": "dft", "known_error": "In our tests on 54 crystals with direct gaps over 1.2 eV, it missed the refractive index measured below the gap by 3% on average, while Abbe numbers were about a quarter too high, and absorption near the edge was often only half the measured."}, "notes": ["The onsets share the error of HSE06's gap. In our tests on 150 semiconductors to which it gave 1 to 4 eV, HSE06 missed the measured gap by 0.3 eV on average, and was up to about 1 eV too narrow in ionic ones.", "Coordinates of k are in the reciprocal axes of the conventional cell.", "The remaining notes are on the crystal's structure and ground state.", "The gap in r²SCAN is typically 20 to 30% too narrow, by our tests."], "caution": "Some of these results are doubtful; see the notes after them.", "structure": {"cell": {"a": 3.924, "b": 17.769, "c": 12.481}, "sites": [["Ca", "4a", 0, 0.1169, 0], ["Ca", "4a", 0, 0.1285, 0.3555], ["Sc", "4a", 0, 0.209, 0.6496], ["Ga", "4a", 0, 0.441, 0.2432], ["Se", "4a", 0, 0.0479, 0.6297], ["Se", "4a", 0, 0.2899, 0.0036], ["Se", "4a", 0, 0.3104, 0.3045], ["Se", "4a", 0, 0.3559, 0.673], ["Se", "4a", 0, 0.4973, 0.9082]], "relaxed_in": "r²SCAN", "starting_structure": "a calculated one from the Alexandria database"}, "values": {"refractive_index_at_long_wavelengths": 2.57, "electronic_permittivity": 6.63, "refractive_index_at_589_nm": 2.8, "refractive_index_at_589_nm_by_polarisation": {"along a": 2.84, "along b": 2.72, "along c": 2.84}, "birefringence_at_long_wavelengths": 0.065, "birefringence_at_589_nm": 0.114, "abbe_number": null, "onset_of_direct_absorption_at_1_per_μm_eV": 2.45, "onset_above_band_gap_eV": 0.22, "onset_of_direct_absorption_at_10_per_μm_eV": 3.27, "direct_absorption_at_589_nm_per_μm": 0, "efficiency_of_an_ideal_solar_cell_0.5_μm_thick_by_direct_absorption_percent": 12.1}, "ground_state": {"method": "r²SCAN", "program": "dft", "energy_above_hull_meV_per_atom": 36, "magnetic_order": "none"}, "notes_on_the_results": {"notes": ["Every transition is moved up by 0.50 eV, which makes the least direct gap 2.35 eV, as in HSE06. The band gap in HSE06 is 2.23 eV, and without phonons nothing is absorbed between the two.", "The transition across r²SCAN's least direct gap, at a point near k = (0, 0.17, 0), is weak: its Kane energy 2|p|²/m is 0.18 eV, as a mean over polarisations (0.00 along a, 0.01 along b and 0.53 along c). The first transition at that point whose mean Kane energy is 1 eV or more lies 0.07 eV higher.", "Some polarisation reaches 1 per μm at 2.40 eV, and at 2.52 eV all of them do, a spread of 0.13 eV. By axis, it is first reached at 2.52 eV along a, 2.52 eV along b and 2.40 eV along c.", "Up to 9 eV, the mean ε₂, smoothed by 0.1 eV, has a peak of 11 at 6.0 eV.", "The mean index rises by 0.2530 from 656 to 486 nm, for an Abbe number of 7.1, which doesn't count, since the crystal absorbs at or near those wavelengths.", "Sunlight (AM1.5G) offers 10.0 mA/cm² above the band gap of 2.23 eV, of which a film 500 nm thick on a mirror, with no reflection at its front, absorbs 6.8 by direct transitions. With only the radiative loss of a perfect absorber with that gap, a film's efficiency would be 12.1%.", "Spin–orbit coupling, which is left out, narrows the band gap by 0.08 eV, and may move the onsets by as much."]}, "run_times": {"this_property": ["HSE06 single point with band energies (18 atoms, 24 k-points, bands at 3 k-points): 42 s on 16 vCPUs (AMD EPYC).", "r²SCAN single point with independent-particle optics (18 atoms, 81 k-points, 234 bands, k·p interpolation between the k-points): 3.7 min on 4 vCPUs (AMD EPYC).", "r²SCAN single point with independent-particle optics (18 atoms, 81 k-points, 1 k-point for the optics, 61 empty bands): 99 s on 4 vCPUs (AMD EPYC).", "Together these used 33 vCPU-minutes."]}}